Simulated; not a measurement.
{"formula": "V12CoGe3", "space_group": "Pmmm", "property": "orbital make-up of the electronic states", "method": {"name": "r²SCAN, with Löwdin's projections of the states", "program": "our DFT code", "known_error": "In our tests on 61 crystals, our DFT code and VASP agreed within 0.05 eV on a centre and 1 point on a share nine times in ten, but another choice of orbitals often changes a share by 10 to 60% of itself, and typically moves a centre by 0.1 eV, or by 0.3 for an early metal's d and 0.7 for a metal's p."}, "notes": ["Our DFT code projects the states on free atoms' orbitals, made orthogonal by Löwdin's method, and our own script averages over energy, so counts and shares are approximate.", "A shell's centre is the mean energy of the middle 80% of its filled states, over all its element's atoms, and its marks are the means around their 10% and 90% points. Its count includes its share of the bonds, so a formally empty shell has one too.", "Energies are from the Fermi level, and states are counted down to −12 eV, or −17 for V 3d, Ge 4s and Ge 4p. A shell may have gaps between its marks, so its centre is a mean and needn't be a level. Weight in a distant band can pull a mark far out, and the centre too.", "Densities of states are of both spins, and are converged to about 5%, except beside narrow peaks and in dips. Those at the Fermi level are averaged over about 0.1 eV, so beside a steep edge they take in its tail.", "The rest of the states lies in shells that aren't named, such as most elements' outer s, or in no orbital, as between the atoms. Most metals' empty p shells aren't projected on, so their neighbours' counts and shares take in part of that weight.", "The remaining notes are on the crystal's structure and ground state.", "r²SCAN puts the magnetic metals Cr, Fe and Co too low in energy beside many of their compounds, so one that has been made can seem unstable, most of all where that element is among its competing phases."], "caution": "The crystal's structure or ground state is in some doubt; see the notes after the results.", "structure": {"cell": {"a": 4.695, "b": 4.714, "c": 9.422}, "sites": [["V", "2m", 0, 0.2561, 0], ["V", "2n", 0, 0.2452, 0.5], ["V", "2s", 0.5, 0, 0.1159], ["V", "2s", 0.5, 0, 0.3696], ["V", "4x", 0.2531, 0.5, 0.2452], ["Co", "1f", 0.5, 0.5, 0], ["Ge", "1h", 0.5, 0.5, 0.5], ["Ge", "2q", 0, 0, 0.25]], "relaxed_in": "r²SCAN", "starting_structure": "a guess, made by putting other elements into a known structure and scaling its cell"}, "values": {"filled_shells": {"V 3d": {"electrons_per_atom": 4.0, "centre_eV": -1.65, "lower_mark_eV": -3.8, "upper_mark_eV": -0.3}, "Co 3d": {"electrons_per_atom": 7.8, "centre_eV": -2.39, "lower_mark_eV": -3.4, "upper_mark_eV": -1.0}, "Ge 4s": {"electrons_per_atom": 1.3, "centre_eV": -9.76, "lower_mark_eV": -10.4, "upper_mark_eV": -6.9}, "Ge 4p": {"electrons_per_atom": 3.3, "centre_eV": -3.76, "lower_mark_eV": -5.4, "upper_mark_eV": -1.6}}, "states_at_the_fermi_level_per_eV_per_atom": 1.04, "mean_states_per_eV_per_atom_in_ranges_from_the_fermi_level": {"−1.5 to 0 eV": 1.16, "−0.3 to 0 eV": 1.13, "0 to 0.3 eV": 0.9, "0 to 1.5 eV": 0.78}, "shares_at_the_fermi_level_percent": {"V 3d": 84, "Co 3d": 4, "Ge 4p": 3, "the rest": 9}, "states_at_the_fermi_level_per_eV_per_atom_of_its_element": {"V 3d": 1.16, "Co 3d": 0.59, "Ge 4s": 0.016, "Ge 4p": 0.15}}, "ground_state": {"method": "r²SCAN", "program": "our DFT code", "energy_above_hull_meV_per_atom": 14, "magnetic_order": "antiferromagnetic"}, "notes_on_the_results": {"notes": ["Within 1.5 eV of the Fermi level the density of states, per eV and atom and averaged over about 0.1 eV, is highest (1.39) at −1.15 eV. It stays above half of that from −2.53 to +0.62 eV, which reaches beyond those 1.5 eV. Within 1.5 eV of the Fermi level it is lowest (0.57) at +0.75 eV.", "The remaining notes are on the crystal's structure and ground state.", "Only some starts reach its moments, and DFT often gives such a metal moments that the real one lacks, so this one's may not be real."]}, "run_times": {"this_property": ["Our DFT code, r²SCAN single point with density of states (32 atoms, 192 k-points, 784-point k-mesh for the density of states, spin-polarised): 5.2 min on 16 vCPUs (AMD EPYC)."]}}